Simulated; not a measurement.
{"formula": "Co7(HPO4)4(PO4)2", "space_group": "P-1", "property": "magnetic ground state among collinear orders", "method": {"name": "r²SCAN+U (U = 2.3 eV on Co)", "program": "dft", "known_error": "On oxides and halides with a U in our tests, it told rightly whether a magnet has a net moment or is an antiferromagnet in 158 of 184, missed measured ordered moments by 0.3 μB on average, and gave an order to 10 of 11 that really have none. Its competing phases and elements may have used any of our builds. Put on one zero, their energies agreed within 0.13 meV per atom in nine of ten, but about one magnetic run in fifty ended in another state."}, "notes": ["The moments are spins alone, and a site's is that within a sphere whose radius is about 0.4 of its atom's shortest bond.", "A label such as Co1 counts that element's sites, in the structure's order.", "In our tests on oxides, the gap in r²SCAN with a U missed measured ones by 0.5 eV on average, and was about as often too wide as too narrow."], "caution": "Some of these results are doubtful; see the notes after them.", "structure": {"cell": {"a": 6.472, "b": 7.876, "c": 9.513, "alpha": 104.54, "beta": 109.31, "gamma": 101.13}, "sites": [["Co", "1a", 0, 0, 0], ["Co", "2i", 0.0522, 0.7128, 0.5136], ["Co", "2i", 0.2881, 0.8135, 0.2862], ["Co", "2i", 0.3867, 0.4594, 0.1098], ["H", "2i", 0.1789, 0.8742, 0.8089], ["H", "2i", 0.371, 0.4201, 0.5619], ["P", "2i", 0.0843, 0.5799, 0.827], ["P", "2i", 0.2262, 0.1445, 0.7794], ["P", "2i", 0.4115, 0.2316, 0.3722], ["O", "2i", 0.0158, 0.1701, 0.6635], ["O", "2i", 0.0522, 0.5435, 0.653], ["O", "2i", 0.1075, 0.7835, 0.9038], ["O", "2i", 0.1264, 0.543, 0.1658], ["O", "2i", 0.207, 0.9323, 0.727], ["O", "2i", 0.2249, 0.1868, 0.9466], ["O", "2i", 0.2585, 0.0509, 0.2388], ["O", "2i", 0.274, 0.2961, 0.4768], ["O", "2i", 0.3025, 0.5355, 0.9119], ["O", "2i", 0.3794, 0.7966, 0.5109], ["O", "2i", 0.4492, 0.2435, 0.7732], ["O", "2i", 0.4795, 0.3855, 0.3121]], "relaxed_in": "r²SCAN+U (U = 2.3 eV on Co)", "starting_structure": "a measured one from the Crystallography Open Database"}, "values": {"magnetic_order": "antiferromagnetic", "kind_of_order_is_decided_in_this_method": true, "net_moment_μB_per_formula_unit": 0.0, "site_moments_μB": {"Co1": [2.65, -2.65], "Co2": [2.63, -2.63], "Co3": [2.6, -2.6], "Co4": [2.63, -2.63], "O2": [0.06, -0.06], "O4": [0.05, -0.05], "O6": [0.05, -0.05], "O9": [0.05, -0.05], "O11": [0.04, -0.04]}, "list_of_orders": [{"order": "the ground state's order (spins opposed in none of the Co4–Co4 pairs at 3.04 Å, all of the Co2–Co3 pairs at 3.20 Å, none of the Co2–Co2 pairs at 3.22 Å, all of the Co1–Co3 pairs at 3.57 Å and none of the Co1–Co4 pairs at 3.65 Å)", "energy_meV_per_magnetic_atom": -2.7}, {"order": "spins opposed in none of the Co4–Co4 pairs at 3.04 Å, none of the Co2–Co3 pairs at 3.20 Å, all of the Co2–Co2 pairs at 3.22 Å, all of the Co1–Co3 pairs at 3.57 Å and none of the Co1–Co4 pairs at 3.65 Å", "energy_meV_per_magnetic_atom": -2.4}, {"order": "spins opposed in none of the Co4–Co4 pairs at 3.04 Å, all of the Co2–Co3 pairs at 3.20 Å, none of the Co2–Co2 pairs at 3.22 Å, none of the Co1–Co3 pairs at 3.57 Å and all of the Co1–Co4 pairs at 3.65 Å", "energy_meV_per_magnetic_atom": -2.3}, {"order": "spins opposed in all of the Co4–Co4 pairs at 3.04 Å, none of the Co2–Co3 pairs at 3.20 Å, all of the Co2–Co2 pairs at 3.22 Å, all of the Co1–Co3 pairs at 3.57 Å and all of the Co1–Co4 pairs at 3.65 Å", "energy_meV_per_magnetic_atom": -1.1}, {"order": "parallel spins", "energy_meV_per_magnetic_atom": 0}]}, "ground_state": {"method": "r²SCAN+U", "program": "dft", "energy_above_hull_meV_per_atom": 0}, "notes_on_the_results": {"notes": ["By their coarse meshes of k-points, the list's energies can be several meV off.", "Spins are parallel out to 3.17 Å, and opposed in all of the Co2–Co3 pairs at 3.20 Å and in none of the Co2–Co2 pairs at 3.22 Å.", "This is the lowest state found from 44 collinear starts. The list's distances and energies, per Co, are from rougher runs with fewer k-points, on the structure relaxed from parallel spins. With the full k-points, and relaxed only where that promised a gain, this state lies 2.7 meV per Co below parallel spins. Relaxing this order promised next to no gain, so its structure is the one to which the parallel start relaxed. The list leaves out further states, from −2.2 up.", "The electrons with a U may settle in several states, and this is the lowest that a search found in this cell."]}}